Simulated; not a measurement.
{"formula": "LiDyS2", "space_group": "R-3m", "property": "Seebeck coefficient against doping and temperature", "of": {"carriers": "electrons"}, "method": {"name": "Boltzmann equation at a constant relaxation time, on r²SCAN's bands with spin–orbit coupling", "program": "VASP 6.6.1 and BoltzTraP2 26.3.1", "known_error": "In our only tests with gaps over 1 eV in r²SCAN, on three oxides and TiCoSb, whose gaps reach 2.2 eV, it fell short of all 14 measured coefficients, typically by a third."}, "notes": ["The bands are VASP's, with its own PAW files, since our DFT code can't give spin–orbit coupling with the PAW files that we made to hold 4f in the core. So their gap without the coupling can differ from the ground state's.", "BoltzTraP2 interpolated the bands from 298 k-points that symmetry leaves distinct, and misses further points near the edges by about 3 meV.", "Each mass is that of one parabolic band with as many electrons and the same conductivity or Seebeck coefficient.", "The values without an axis are for grains of all orientations side by side.", "While one sign of carrier conducts, the coefficient depends on how the relaxation time changes with energy, and not on its length. The second set of values has scattering in proportion to the density of states, which in doped crystals missed measurements by more, nearly always falling short, and sometimes had the wrong sign.", "The highest power factor is sought among the dopings of 10¹⁷ to 10²¹ per cm³ that give the coefficient the carriers' own sign, and leave the Fermi level within 0.5 eV of the gap.", "Doping only moves the Fermi level in the static crystal's bands, which is crude at 10²¹ per cm³. Phonon drag and polarons are left out, and whether the crystal can be so doped or so heated isn't calculated.", "The remaining notes are on the crystal's structure and ground state.", "Dy is calculated as trivalent, with its 4f electrons held in the core, so their moment and levels are left out. Its PAW file is pslibrary's, regenerated with an added f projector that was set by agreement with VASP.", "The gap in r²SCAN is usually too narrow, but the 4f levels that are left out, above all Pr's and Tb's, can really lie inside a wide gap, and make the real one narrower still."], "caution": "The crystal's structure or ground state is in some doubt; see the notes after the results.", "structure": {"cell": {"a": 3.903, "c": 18.51}, "sites": [["Li", "3a", 0, 0, 0], ["Dy", "3b", 0, 0, 0.5], ["S", "6c", 0, 0, 0.2498]], "relaxed_in": "r²SCAN", "starting_structure": "a calculated one from the Materials Project"}, "values": {"net_doping_per_cm3": [1e+18, 1e+19, 1e+20, 1e+21], "seebeck_coefficient_microvolt_per_K": {"300 K": [-514, -318, -140, -37], "600 K": [-605, -408, -217, -72], "900 K": [-660, -462, -268, -104]}, "seebeck_coefficient_with_scattering_by_density_of_states_microvolt_per_K": {"300 K": [-464, -270, -102, -19], "600 K": [-555, -358, -171, -40], "900 K": [-607, -409, -217, -62]}, "seebeck_coefficient_by_axis_microvolt_per_K": {"a": {"300 K": [-515, -319, -140, -38], "600 K": [-607, -409, -218, -74], "900 K": [-662, -464, -270, -108]}, "c": {"300 K": [-513, -317, -138, -34], "600 K": [-602, -404, -213, -66], "900 K": [-653, -455, -261, -93]}}, "conductivity_over_relaxation_time_1e18_per_ohm_m_s": {"300 K": [0.06, 0.6, 5.9, 52], "600 K": [0.058, 0.58, 5.7, 51], "900 K": [0.056, 0.55, 5.5, 50]}, "conductivity_over_relaxation_time_by_axis_1e18_per_ohm_m_s": {"a": {"300 K": [0.065, 0.64, 6.3, 58], "600 K": [0.062, 0.62, 6.2, 57], "900 K": [0.061, 0.6, 6.0, 56]}, "c": {"300 K": [0.051, 0.51, 5.0, 41], "600 K": [0.048, 0.48, 4.7, 40], "900 K": [0.046, 0.45, 4.5, 39]}}, "fermi_level_above_the_conduction_band_bottom_eV": {"300 K": [-0.09, -0.03, 0.06, 0.29], "600 K": [-0.23, -0.11, 0.02, 0.28], "900 K": [-0.4, -0.22, -0.03, 0.26]}, "conductivity_mass_in_electron_masses": {"300 K": [0.47, 0.47, 0.48, 0.54], "600 K": [0.49, 0.49, 0.49, 0.55], "900 K": [0.51, 0.51, 0.51, 0.56]}, "seebeck_mass_in_electron_masses": {"300 K": [1.2, 1.2, 1.2, 1.2], "600 K": [1.2, 1.2, 1.2, 1.2], "900 K": [1.2, 1.2, 1.2, 1.3]}, "highest_power_factor_over_relaxation_time_1e10_W_per_m_K2_s": {"300 K": 11, "600 K": 31, "900 K": 56}, "doping_at_that_power_factor_per_cm3": {"300 K": 1e+20, "600 K": 3e+20, "900 K": 6e+20}, "seebeck_coefficient_at_that_power_factor_microvolt_per_K": {"300 K": -132, "600 K": -136, "900 K": -136}, "gap_of_these_bands_eV": 2.33}, "ground_state": {"method": "r²SCAN", "program": "our DFT code", "energy_above_hull_meV_per_atom": 0, "magnetic_order_without_4f_moments": "none"}, "notes_on_the_results": {"notes": ["The bands have a gap of 2.33 eV, against a gap of 2.35 eV without spin–orbit coupling. The 4f electrons of Dy are held in the core. That leaves out their moments, which would scatter the carriers, and their levels, which may lie in the gap and trap them.", "Within 0.3 eV of their bottom, the conduction bands have minima at the zone-boundary point k = (0, 0.5, 1) (3 valleys). Here k is in the reciprocal axes of the conventional cell. Valleys with a barrier of under 15 meV between them count as one.", "The remaining notes are on the crystal's structure and ground state.", "Only estimates put some other structures of this formula higher, so one may still be lower. They rest partly on a stored DFT result in VASP's r²SCAN, shifted by a fit to the scale of our DFT code's r²SCAN, and partly on a structure that a learned potential relaxed, and DFT didn't."]}, "run_times": {"this_property": ["VASP, r²SCAN single point, 2 runs (4 atoms): 26 s (64 k-points, light settings) and 54 s (256 k-points) on 4 vCPUs (AMD EPYC).", "VASP, r²SCAN single point with band energies (4 atoms, 108 k-points, bands at 134 k-points): 2.2 min on 4 vCPUs (AMD EPYC).", "VASP, r²SCAN+SOC single point with band energies, 3 runs (4 atoms, 108 k-points): from 3.6 min (bands at 58 k-points) to 4.7 min (bands at 148 k-points) on 16 vCPUs, summing to 13 min.", "BoltzTraP2, band interpolation and Boltzmann transport (4 atoms, 4 bands, 298 irreducible k-points): 7 s on 4 vCPUs (Intel Xeon).", "BoltzTraP2, band interpolation and search for valleys (4 atoms, 4 bands, 298 irreducible k-points): 6 s on 4 vCPUs (Intel Xeon).", "Together these used 3.6 vCPU-hours."]}}